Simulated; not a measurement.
{"formula": "YSc2Te4", "space_group": "C2/m", "property": "surface energy and work function", "of": {"face": "(0 0 1)", "terminations": ["half a plane of Sc, with Te at 1.24 Å beneath it as cut", "half a plane of Sc, with Te at 1.58 Å beneath it as cut"]}, "method": {"name": "r²SCAN+rVV10 on a slab", "program": "dft", "known_error": "In our r²SCAN tests, work functions were 0.2 eV too low on average and up to 0.7 (37 faces of 16 crystals), and five elements' mean surface energies within 21% of measurement; compounds' are untested."}, "notes": ["The surface stress is rough: in our test on one face of a metal, it went from 0.8 to 1.9 N/m with the mesh and the thickness.", "The cut leaves half of one plane on each side, and a face that ends in a whole plane can have very different values.", "The cut breaks 9.1 Sc–Te (2.90 to 2.99 Å), 3.0 Y–Te (3.04 Å) and 1.5 Y–Sc (3.58 Å) bonds per nm², for the two new faces together.", "The slab's two sides differ, so its energy and stress are their means, and any pair of numbers is in the order of the terminations.", "The slab is bare and stoichiometric. A learned potential (PET-OMat) chose its cut and starting positions, from which r²SCAN+rVV10 relaxed it, with its middle held. A reconstruction may have been missed, and no other thickness was tried.", "The values leave out spin–orbit coupling."], "structure": {"cell": {"a": 15.739, "b": 4.182, "c": 7.232, "beta": 116.53}, "sites": [["Y", "2a", 0, 0, 0], ["Sc", "4i", 0.2538, 0, 0.2726], ["Te", "4i", 0.1247, 0, 0.464], ["Te", "4i", 0.3639, 0, 0.0289]], "relaxed_in": "r²SCAN+rVV10", "starting_structure": "a calculated one from the Alexandria database", "slab": {"atoms": 28, "thickness_A": 12.9, "surface_cell": {"a": 8.14, "b": 8.36, "gamma": 104.9}}}, "values": {"mean_surface_energy_J_per_m2": 0.96, "work_function_eV": [3.65, 2.45], "mean_tensile_surface_stress_averaged_over_directions_N_per_m": -0.3, "outer_atoms_move_out_from_slab_middle_A": [{"Sc": -0.69}, {"Sc": -0.63}]}, "ground_state": {"method": "r²SCAN+rVV10", "program": "dft", "energy_above_hull_meV_per_atom": 27, "magnetic_order": "none"}, "notes_on_the_results": {"notes": ["Another cut of this face gives 0.93 J/m², as the mean of its two sides."]}, "run_times": {"this_property": ["The learned potential PET-OMat, first guess at the structure, which DFT may not use (7 atoms): 7 s on 4 vCPUs (Intel Xeon).", "The learned potential PET-OMat, screening and relaxations of candidate slabs, 3 runs (at most 112 atoms): from 35 s (1 face) to 1.8 min (15 faces) on 16 vCPUs (Intel Xeon), summing to 3.1 min.", "r²SCAN+rVV10 relaxation in a fixed cell, 4 runs (cell with vacuum): from 25 s (14 atoms, 45 k-points, 4 steps) to 2.2 min (28 atoms, 25 k-points, 5 steps) on 16 vCPUs, summing to 4.6 min.", "r²SCAN+rVV10 single point (14 atoms, 91 k-points, cell with vacuum): 2.1 min on 4 vCPUs (Intel Xeon Platinum 8488C).", "r²SCAN+rVV10 single point, 7 runs: from 26 s (7 atoms, 1,001 k-points) to 2.5 min (28 atoms, 49 k-points, cell with vacuum) on 16 vCPUs, summing to 9.0 min.", "Together these used 4.6 vCPU-hours.", "These runs were for 4 cuts of its faces together."]}}